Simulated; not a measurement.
{"formula": "AsCl5", "space_group": "Pmmn", "property": "relaxed structure and formation energy", "method": {"name": "r²SCAN+rVV10", "program": "dft", "known_error": "On crystals of molecules or chains in our tests, it missed measured formation enthalpies by 0.07 eV per atom and volumes by 3% on average. Its competing phases and elements may have used any of our builds. Put on one zero, their energies agreed within 0.13 meV per atom in nine of ten, but about one magnetic run in fifty ended in another state."}, "notes": ["A learned potential took the relaxation's first steps, and DFT finished it. No distortion of lower symmetry was looked for, except any that an order of spins or orbitals brings, so the crystal may be unstable against one.", "The hull is built from a list of measured and predicted phases of these elements, in the same method. Most of those were relaxed by a learned potential and then loosely by DFT, which in a few left the potential's cell as it was.", "The cohesive energy is relative to free atoms, and not to free molecules.", "A label such as Cl1 counts that element's sites, in the structure's order.", "The formation energy is relative to grey As and Cl₂ molecules.", "A real form can lie above another if it is made at high pressure or temperature. DFT can also misrank two forms, as r²SCAN puts rutile above anatase, and hcp Co above bcc."], "caution": "Some of these results are doubtful; see the notes after them.", "values": {"formation_energy_eV_per_atom": -0.652, "energy_above_hull_meV_per_atom": 20, "cohesive_energy_eV_per_atom": 2.26, "band_gap_eV": 1.58, "gap_is_direct": true, "least_direct_gap_eV": 1.58, "density_g_per_cm3": 2.55, "volume_Å3_per_atom": 27.37, "magnetic_order": "none", "dimensions_of_bonding": 0, "is_polar": false, "nearest_neighbours_Å": {"As–Cl": 2.15}, "neighbours": {"As": "5 Cl (3 at 2.15 and 2 at 2.24 Å) [AsCl₅ trigonal bipyramid]", "Cl1": "1 As at 2.15 Å", "Cl2": "1 As at 2.24 Å", "Cl3": "1 As at 2.15 Å"}, "lowest_mixture_of_other_formulas": [{"formula": "AsCl3", "space_group": "P2_12_12_1", "share_of_atoms": 0.667, "formation_energy_eV_per_atom": -0.905, "structure_is_from": "the Materials Project"}, {"formula": "Cl2", "space_group": "Cmce", "share_of_atoms": 0.333, "formation_energy_eV_per_atom": -0.207, "structure_is_from": "the Materials Project"}], "energy_above_that_mixture_meV_per_atom": 20}, "structure": {"origin_choice": 2, "cell": {"a": 7.006, "b": 7.59, "c": 6.176}, "sites": [["As", "2a", 0.25, 0.25, 0.167], ["Cl", "2a", 0.25, 0.25, 0.8197], ["Cl", "4e", 0.25, 0.5452, 0.1657], ["Cl", "4f", 0.5122, 0.25, 0.3486]], "relaxed_in": "r²SCAN+rVV10", "before_relaxation": {"source": "a measured one from the Crystallography Open Database", "space_group": "Pmmn", "origin_choice": 2, "cell": {"a": 7.062, "b": 7.603, "c": 6.233}, "sites": [["As", "2a", 0.25, 0.25, 0.1742], ["Cl", "2a", 0.25, 0.25, 0.8362], ["Cl", "4e", 0.25, 0.5402, 0.1735], ["Cl", "4f", 0.5074, 0.25, 0.3487]]}}, "measured": ["Measured at an unlisted temperature: a = 7.062 Å, b = 7.603 Å and c = 6.233 Å (Haupt and Seppelt, Zeitschrift für anorganische und allgemeine Chemie 628, 729, 2002; COD 1535158). The relaxed volume is 1.9% smaller. In the measured cell, the relaxed fractional coordinates put every atom within 0.11 Å of its measured place."], "notes_on_the_results": {"notes": ["The strongest bonds, judged by their lengths, form separate AsCl₅ groups, and the shortest contact between those is Cl–Cl at 3.11 Å.", "Another structure of this formula, one built by analogy with a form of PCl₅, in space group P4/n, made of separate AsCl₄ and AsCl₆ groups, lies 6 meV per atom below the crystal. That structure has a formation energy of −0.658 eV per atom and 26.9 Å³ per atom, and is listed with 24 atoms in its primitive cell. On its own mesh of k-points, that structure's gap is 1.4 eV in r²SCAN+rVV10.", "No moments survive from a start with parallel spins.", "The band gap is direct, at the zone-boundary point k = (0, 0, 0.5). Here k is in the reciprocal axes of the conventional cell.", "In our tests on crystals of molecules, so narrow a gap in r²SCAN+rVV10 was typically 25 to 40% narrower than HSE06's, which may itself be too narrow."]}, "run_times": {"relaxation_and_ground_state": ["r²SCAN+rVV10 single point (12 atoms, 36 k-points, spin-polarised): 18 s on 4 vCPUs (AMD EPYC).", "r²SCAN+rVV10 relaxation, 2 runs (12 atoms): 7 s (120 k-points, 2 steps) and 10 s (36 k-points, 7 steps) on 16 vCPUs (AMD EPYC).", "r²SCAN+rVV10 single point with band energies (12 atoms, 36 k-points, bands at 55 k-points): 6 s on 16 vCPUs (AMD EPYC).", "r²SCAN+rVV10 single point with band energies (12 atoms, 36 k-points, bands at 13 k-points): 12 s on 4 vCPUs (AMD EPYC).", "Together these used 8.1 vCPU-minutes."]}}